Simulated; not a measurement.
{"formula": "NaAg2InF6", "space_group": "P2_1/c", "property": "refractive index and optical absorption", "method": {"name": "r²SCAN by independent particles, moved to HSE06's gap, without excitons, local fields, phonons or spin–orbit coupling", "program": "dft", "known_error": "In our tests on 54 crystals with direct gaps over 1.2 eV, it missed the refractive index measured below the gap by 3% on average, while Abbe numbers were about a quarter too high, and absorption near the edge was often only half the measured."}, "notes": ["The onsets share the error of HSE06's gap. In our tests on 80 compounds of Cu or Ag, HSE06 missed the measured gap by 0.35 eV on average, and was usually too narrow.", "The remaining notes are on the crystal's structure and ground state.", "r²SCAN puts Cu's and Ag's filled d levels too high, so such a compound's gap is typically 1 to 2 eV too narrow, and can close."], "caution": "Some of these results are doubtful; see the notes after them.", "structure": {"cell": {"a": 5.775, "b": 5.942, "c": 9.993, "beta": 124.56}, "sites": [["Na", "2a", 0, 0, 0], ["Ag", "4e", 0.2275, 0.0552, 0.747], ["In", "2d", 0.5, 0, 0.5], ["F", "4e", 0.1575, 0.1925, 0.4468], ["F", "4e", 0.2464, 0.7151, 0.433], ["F", "4e", 0.3753, 0.0471, 0.2609]], "relaxed_in": "r²SCAN", "starting_structure": "a calculated one from the Alexandria database"}, "values": {"refractive_index_at_long_wavelengths": 1.57, "electronic_permittivity": 2.46, "refractive_index_at_589_nm": 1.58, "birefringence_at_long_wavelengths": 0.004, "birefringence_at_589_nm": 0.005, "abbe_number": 52, "onset_of_direct_absorption_at_1_per_μm_eV": 4.39, "onset_above_band_gap_eV": 0.76, "onset_of_direct_absorption_at_10_per_μm_eV": 6.73, "direct_absorption_at_589_nm_per_μm": 0, "efficiency_of_an_ideal_solar_cell_0.5_μm_thick_by_direct_absorption_percent": 0.0}, "ground_state": {"method": "r²SCAN", "program": "dft", "energy_above_hull_meV_per_atom": 0, "magnetic_order": "none"}, "notes_on_the_results": {"notes": ["Every transition is moved up by 1.52 eV, which makes the least direct gap 3.72 eV, as in HSE06. The band gap in HSE06 is 3.62 eV, and without phonons nothing is absorbed between the two.", "The transition across r²SCAN's least direct gap, at Γ, is forbidden or nearly so: its Kane energy 2|p|²/m is under 0.01 eV. The first transition at that point whose mean Kane energy is 1 eV or more lies 2.79 eV higher.", "Direct absorption that is under 1 per μm, but can still matter in a thick piece, begins at the least direct gap of 3.72 eV.", "Some polarisation reaches 1 per μm at 4.29 eV, and at 4.49 eV all of them do, a spread of 0.20 eV. The first polarisation lies along a and the last perpendicular to the ab plane, 89° apart.", "Spin–orbit coupling, which is left out, narrows the band gap by 0.09 eV, and may move the onsets by as much."]}, "run_times": {"this_property": ["HSE06 single point with band energies (20 atoms, 36 k-points, bands at 6 k-points): 41 s on 16 vCPUs (Intel Xeon).", "r²SCAN single point with independent-particle optics (20 atoms, 75 k-points, 163 bands, k·p interpolation between the k-points): 2.1 min on 4 vCPUs (Intel Xeon).", "r²SCAN single point with independent-particle optics (20 atoms, 75 k-points, 1 k-point for the optics, 29 empty bands): 45 s on 4 vCPUs (Intel Xeon).", "Together these used 22 vCPU-minutes."]}}